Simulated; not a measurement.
{"formula": "ErMn2Ge2", "space_group": "I4/mmm", "property": "orbital make-up of the electronic states", "method": {"name": "r²SCAN, with Löwdin's projections of the states", "program": "our DFT code", "known_error": "In our tests on 61 crystals, our DFT code and VASP agreed within 0.05 eV on a centre and 1 point on a share nine times in ten, but another choice of orbitals often changes a share by 10 to 60% of itself, and typically moves a centre by 0.1 eV, or by 0.3 for an early metal's d and 0.7 for a metal's p."}, "notes": ["Our DFT code projects the states on free atoms' orbitals, made orthogonal by Löwdin's method, and our own script averages over energy, so counts and shares are approximate.", "A shell's centre is the mean energy of the middle 80% of its filled states, over all its element's atoms, and its marks are the means around their 10% and 90% points. Its count includes its share of the bonds, so a formally empty shell has one too.", "Energies are from the Fermi level, and states are counted down to −12 eV, or −17 for Er 5d, Ge 4s and Ge 4p. A shell may have gaps between its marks, so its centre is a mean and needn't be a level. Weight in a distant band can pull a mark far out, and the centre too.", "Densities of states are of both spins, and are converged to about 5%, except beside narrow peaks and in dips. Those at the Fermi level are averaged over about 0.1 eV, so beside a steep edge they take in its tail.", "The rest of the states lies in shells that aren't named, such as most elements' outer s, or in no orbital, as between the atoms. Most metals' empty p shells aren't projected on, so their neighbours' counts and shares take in part of that weight.", "The d shell of Er is wide enough to take in part of the neighbours' states, so its weight in the filled states and at the Fermi level can be too high.", "The remaining notes are on the crystal's structure and ground state.", "Er is calculated as trivalent, with its 4f electrons held in the core, so their moment and levels are left out. Its PAW file is pslibrary's, regenerated with an added f projector that was set by agreement with VASP.", "r²SCAN can give a metal moments that are too large, or that the real one lacks, and can choose the wrong order.", "r²SCAN's large moments on Mn made several metals' volumes over 5% too large in our tests."], "caution": "The crystal's structure or ground state is in some doubt; see the notes after the results.", "values": {"filled_shells": {"Er 5d": {"electrons_per_atom": 2.1, "centre_eV": -2.94, "lower_mark_eV": -8.5, "upper_mark_eV": -0.5}, "Mn 3d": {"electrons_per_atom": 5.6, "centre_eV": -3.09, "lower_mark_eV": -4.5, "upper_mark_eV": -1.0}, "Ge 4s": {"electrons_per_atom": 1.4, "centre_eV": -9.46, "lower_mark_eV": -11.1, "upper_mark_eV": -4.8}, "Ge 4p": {"electrons_per_atom": 3.3, "centre_eV": -3.47, "lower_mark_eV": -6.3, "upper_mark_eV": -1.2}}, "states_at_the_fermi_level_per_eV_per_atom": 0.51, "mean_states_per_eV_per_atom_in_ranges_from_the_fermi_level": {"−1.5 to 0 eV": 0.45, "−0.3 to 0 eV": 0.51, "0 to 0.3 eV": 0.46, "0 to 1.5 eV": 0.68}, "shares_at_the_fermi_level_percent": {"Mn 3d": 50, "Er 5d": 25, "Ge 4p": 14, "Ge 4s": 2, "the rest": 9}, "states_at_the_fermi_level_per_eV_per_atom_of_its_element": {"Er 5d": 0.63, "Mn 3d": 0.64, "Ge 4s": 0.029, "Ge 4p": 0.18}}, "structure": {"cell": {"a": 4.044, "c": 10.847}, "sites": [["Er", "2a", 0, 0, 0], ["Mn", "4d", 0, 0.5, 0.25], ["Ge", "4e", 0, 0, 0.3851]], "relaxed_in": "r²SCAN", "starting_structure": "a calculated one from the Materials Project"}, "ground_state": {"method": "r²SCAN", "program": "our DFT code", "energy_above_hull_meV_per_atom": 0, "magnetic_order_without_4f_moments": "antiferromagnetic"}, "notes_on_the_results": {"notes": ["Within 1.5 eV of the Fermi level the density of states, per eV and atom and averaged over about 0.1 eV, is highest (1.27) at the upper end of that range. Within 1.5 eV of the Fermi level it is lowest (0.36) at +0.10 eV.", "The remaining notes are on the crystal's structure and ground state.", "In its magnetic order, a distortion shifts atoms by up to 0.03 Å, which is averaged out in the structure that is given."]}, "run_times": {"this_property": ["Our DFT code, r²SCAN single point with density of states (20 atoms, 243 k-points, 768-point k-mesh for the density of states, spin-polarised): 56 s on 16 vCPUs (AMD EPYC)."]}}